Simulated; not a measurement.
{"formula": "K2CuMnCl5", "space_group": "Cmc2_1", "property": "relaxed structure and formation energy", "method": {"name": "r²SCAN+U+rVV10 (U = 1.7 eV on Mn)", "program": "dft", "known_error": "On oxides and halides with a U in our tests, it missed measured formation enthalpies by 0.03 eV per atom and volumes by 2% on average. Its competing phases and elements may have used any of our builds. Put on one zero, their energies agreed within 0.13 meV per atom in nine of ten, but about one magnetic run in fifty ended in another state."}, "notes": ["A learned potential took the relaxation's first steps, and DFT finished it. No distortion of lower symmetry was looked for, except any that an order of spins or orbitals brings, so the crystal may be unstable against one.", "The hull is built from a list of measured and predicted phases of these elements, in the same method. Most of those were relaxed by a learned potential and then loosely by DFT, which in a few left the potential's cell as it was.", "The energies of the metals with a U, and of O₂, F₂ and Cl₂, each have a shift that is fitted to measured formation enthalpies.", "A label such as K1 counts that element's sites, in the structure's order.", "The formation energy is relative to bcc K, fcc Cu, Mn's fitted energy and Cl₂'s fitted energy.", "Our list of phases has no other structure of this formula, so none was compared.", "r²SCAN binds monovalent Cu in halides too weakly against divalent Cu and the metal, by 0.3 to 0.5 eV for each Cu atom in our tests against measurement. So it makes the real CuCl, CuBr and CuI unstable, and halides with less Cu too stable.", "In our tests on five chlorides and bromides, the gap in r²SCAN with a U was up to 1.5 eV too narrow.", "r²SCAN+U+rVV10 can choose the wrong magnetic order, or give one to a crystal that really has none."], "caution": "Some of these results are doubtful; see the notes after them.", "values": {"formation_energy_eV_per_atom": -1.677, "energy_above_hull_meV_per_atom": 17, "band_gap_eV": 2.22, "gap_is_direct": true, "least_direct_gap_eV": 2.22, "density_g_per_cm3": 2.89, "volume_Å3_per_atom": 23.91, "magnetic_order": "antiferromagnetic", "kind_of_order_is_decided_in_this_method": false, "net_moment_μB_per_formula_unit": 0.0, "dimensions_of_bonding": 3, "is_polar": true, "nearest_neighbours_Å": {"Cu–Cl": 2.22, "Mn–Cl": 2.47, "K–Cl": 3.02}, "neighbours": {"K1": "8 Cl at 3.04 to 3.66 Å", "K2": "8 Cl (7 at 3.02 to 3.23 and 1 at 3.66 Å) [1 more Cl at 4.36 Å]", "Cu": "4 Cl (1 at 2.22, 2 at 2.28 and 1 at 2.75 Å) [CuCl₄, with angles of 93, 95, 117 and 121°]", "Mn": "6 Cl at 2.47 to 2.62 Å [MnCl₆ octahedron, angles 83 to 98°]", "Cl1": "2 Cu at 2.28 Å (117° apart), 1 Mn at 2.58 Å and 2 K at 3.66 Å", "Cl2": "2 Mn at 2.59 Å (98° apart) and 3 K (2 at 3.15 and 1 at 3.16 Å)", "Cl3": "2 Mn at 2.62 Å, 1 Cu at 2.75 Å and 3 K (1 at 3.23 and 2 at 3.35 Å)", "Cl4": "1 Mn at 2.47 Å and 4 K at 3.11 Å", "Cl5": "1 Cu at 2.22 Å and 4 K (2 at 3.02 and 2 at 3.04 Å)"}, "shortest_distances_of_other_pairs_Å": {"Cu–Mn": 3.55, "K–Cu": 3.89, "K–K": 3.9, "Cu–Cu": 3.9, "Mn–Mn": 3.9, "K–Mn": 3.96}, "lowest_mixture_of_other_formulas": [{"formula": "KMnCl3", "space_group": "Pnma", "share_of_atoms": 0.556, "formation_energy_eV_per_atom": -1.919, "structure_is_from": "the Materials Project"}, {"formula": "K3Cu2Cl6", "space_group": "C2/m", "share_of_atoms": 0.407, "formation_energy_eV_per_atom": -1.542, "structure_is_from": "Alexandria"}, {"formula": "Cu", "share_of_atoms": 0.037}], "energy_above_that_mixture_meV_per_atom": 17}, "structure": {"cell": {"a": 3.898, "b": 17.725, "c": 12.458}, "sites": [["K", "4a", 0, 0.1143, 0], ["K", "4a", 0, 0.1287, 0.3762], ["Cu", "4a", 0, 0.4531, 0.247], ["Mn", "4a", 0, 0.2061, 0.6748], ["Cl", "4a", 0, 0.0612, 0.6542], ["Cl", "4a", 0, 0.2907, 0.0384], ["Cl", "4a", 0, 0.3054, 0.314], ["Cl", "4a", 0, 0.345, 0.6857], ["Cl", "4a", 0, 0.5012, 0.4114]], "relaxed_in": "r²SCAN+U+rVV10 (U = 1.7 eV on Mn)", "before_relaxation": {"source": "a calculated one from the Alexandria database", "space_group": "Cmc2_1", "cell": {"a": 3.95, "b": 18.415, "c": 12.809}, "sites": [["K", "4a", 0, 0.1178, 0], ["K", "4a", 0, 0.1263, 0.3776], ["Cu", "4a", 0, 0.442, 0.2538], ["Mn", "4a", 0, 0.2086, 0.675], ["Cl", "4a", 0, 0.0702, 0.6612], ["Cl", "4a", 0, 0.2903, 0.0421], ["Cl", "4a", 0, 0.3015, 0.3116], ["Cl", "4a", 0, 0.3415, 0.6858], ["Cl", "4a", 0, 0.4973, 0.4093]]}}, "notes_on_the_results": {"notes": ["The lowest orders that were compared lie within 1 meV per magnetic atom of each other, so in this method the crystal would order only below about 10 K, if at all, unless other pairs of spins couple more strongly.", "Through its 4 Cl, Cu shares edges with 2 Mn, and corners with 2 Cu (Cu–Cl–Cu 117°). Through its 6 Cl, Mn shares edges with 2 Cu and 2 Mn. That count leaves out K.", "The magnetic order is undecided, since the lowest states are too close to rank with confidence.", "The gap depends on the order: in r²SCAN+U+rVV10 and on the same k-points, another state, with a net moment of 5.0 μB per formula unit, has a gap that is 0.07 eV narrower.", "Occupations of the d shells' natural orbitals, out of 1 for each spin, with U = 1.7 eV on Mn: Mn, majority 1.00 × 4, 0.99 and minority 0.10, 0.08, 0.03 × 2, 0.02.", "The band gap is direct, at Γ."]}, "run_times": {"relaxation_and_ground_state": ["The learned potential PET-OMat, first guess at the structure, which DFT may not use (18 atoms): 12 s on 4 vCPUs (AMD EPYC).", "r²SCAN+U+rVV10 single point, 2 runs (18 atoms, spin-polarised): 31 s (24 k-points, light settings) and 39 s (20 k-points) on 4 vCPUs (Intel Xeon).", "r²SCAN+U+rVV10 single point, 9 runs (spin-polarised): from 10 s (36 atoms, 12 k-points, light settings) to 58 s (18 atoms, 120 k-points) on 16 vCPUs, summing to 4.7 min.", "r²SCAN+U+rVV10 relaxation (18 atoms, 20 k-points, spin-polarised, 7 steps): 42 s on 16 vCPUs (Intel Xeon).", "r²SCAN+U+rVV10 single point with band energies, 2 runs (18 atoms, 120 k-points, spin-polarised): 27 s (bands at 62 k-points) and 61 s (bands at 6 k-points) on 16 vCPUs.", "Together these used 1.9 vCPU-hours."]}}